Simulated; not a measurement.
{"formula": "Ti2CuIn", "space_group": "I4/mmm", "property": "orbital make-up of the electronic states", "method": {"name": "r²SCAN, with Löwdin's projections of the states", "program": "our DFT code", "known_error": "In our tests on 61 crystals, our DFT code and VASP agreed within 0.05 eV on a centre and 1 point on a share nine times in ten, but another choice of orbitals often changes a share by 10 to 60% of itself, and typically moves a centre by 0.1 eV, or by 0.3 for an early metal's d and 0.7 for a metal's p."}, "notes": ["Our DFT code projects the states on free atoms' orbitals, made orthogonal by Löwdin's method, and our own script averages over energy, so counts and shares are approximate.", "A shell's centre is the mean energy of the middle 80% of its filled states, over all its element's atoms, and its marks are the means around their 10% and 90% points. Its count includes its share of the bonds, so a formally empty shell has one too.", "Energies are from the Fermi level, and states are counted down to −12 eV, or −17 for Ti 3d, In 5s and In 5p. A shell may have gaps between its marks, so its centre is a mean and needn't be a level. Weight in a distant band can pull a mark far out, and the centre too.", "Densities of states are of both spins, and are converged to about 5%, except beside narrow peaks and in dips. Those at the Fermi level are averaged over about 0.1 eV, so beside a steep edge they take in its tail.", "The rest of the states lies in shells that aren't named, such as most elements' outer s, or in no orbital, as between the atoms. Most metals' empty p shells aren't projected on, so their neighbours' counts and shares take in part of that weight.", "These states are calculated without spin–orbit coupling, which would split In 5p.", "The remaining notes are on the crystal's structure and ground state.", "r²SCAN can give a metal moments that are too large, or that the real one lacks, and can choose the wrong order."], "structure": {"cell": {"a": 4.311, "c": 14.319}, "sites": [["Ti", "4c", 0, 0.5, 0], ["Ti", "4e", 0, 0, 0.1329], ["Cu", "4d", 0, 0.5, 0.25], ["In", "4e", 0, 0, 0.3602]], "relaxed_in": "r²SCAN", "starting_structure": "a calculated one from the Alexandria database"}, "values": {"filled_shells": {"Ti 3d": {"electrons_per_atom": 2.9, "centre_eV": -1.37, "lower_mark_eV": -3.7, "upper_mark_eV": -0.4}, "Cu 3d": {"electrons_per_atom": 9.7, "centre_eV": -3.5, "lower_mark_eV": -4.2, "upper_mark_eV": -2.6}, "In 5s": {"electrons_per_atom": 1.2, "centre_eV": -6.56, "lower_mark_eV": -8.3, "upper_mark_eV": -3.0}, "In 5p": {"electrons_per_atom": 2.9, "centre_eV": -2.89, "lower_mark_eV": -5.5, "upper_mark_eV": -0.9}}, "states_at_the_fermi_level_per_eV_per_atom": 0.4, "mean_states_per_eV_per_atom_in_ranges_from_the_fermi_level": {"−1.5 to 0 eV": 0.85, "−0.3 to 0 eV": 0.45, "0 to 0.3 eV": 0.72, "0 to 1.5 eV": 0.79}, "shares_at_the_fermi_level_percent": {"Ti 3d": 78, "In 5p": 8, "Cu 3d": 4, "In 5s": 1, "the rest": 9}, "states_at_the_fermi_level_per_eV_per_atom_of_its_element": {"Ti 3d": 0.62, "Cu 3d": 0.064, "In 5s": 0.011, "In 5p": 0.13}}, "ground_state": {"method": "r²SCAN", "program": "our DFT code", "energy_above_hull_meV_per_atom": 37, "magnetic_order": "antiferromagnetic"}, "notes_on_the_results": {"notes": ["Within 1.5 eV of the Fermi level the density of states, per eV and atom and averaged over about 0.1 eV, is highest (1.27) at the upper end of that range. Within 1.5 eV of the Fermi level it is lowest (0.38) at −0.05 eV."]}, "run_times": {"this_property": ["Our DFT code, r²SCAN single point with density of states (16 atoms, 192 k-points, 1,125-point k-mesh for the density of states, spin-polarised): 43 s on 16 vCPUs (AMD EPYC)."]}}